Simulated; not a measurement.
{"formula": "RbTi2OSe2", "space_group": "P4/mmm", "property": "relaxed structure and formation energy", "method": {"name": "r²SCAN", "program": "dft", "known_error": "On compounds other than oxides and halides in our tests, it missed measured formation enthalpies by 0.06 eV per atom and volumes by 1.6% on average. Its competing phases and elements may have used any of our builds. Put on one zero, their energies agreed within 0.13 meV per atom in nine of ten, but about one magnetic run in fifty ended in another state."}, "notes": ["A learned potential took the relaxation's first steps, and DFT finished it. No distortion of lower symmetry was looked for, except any that an order of spins or orbitals brings, so the crystal may be unstable against one.", "The hull is built from a list of measured and predicted phases of these elements, in the same method. Most of those were relaxed by a learned potential and then loosely by DFT, which in a few left the potential's cell as it was.", "In our tests the cohesive energies of 22 transition metals missed by 0.4 eV per atom on average, and a compound carries its elements' errors in proportion.", "The states at the Fermi level are averaged over about 0.1 eV.", "Our list of phases has no other structure of this formula, so none was compared.", "Without a U, r²SCAN can turn an insulating sulfide or selenide with moments into a metal, as r²SCAN did GaV₄S₈ in our tests, though most such metals had no gap in HSE06 either.", "r²SCAN can give a metal moments that are too large, or that the real one lacks, and can choose the wrong order."], "structure": {"cell": {"a": 4.079, "c": 7.702}, "sites": [["Rb", "1a", 0, 0, 0], ["Ti", "2e", 0, 0.5, 0.5], ["O", "1b", 0, 0, 0.5], ["Se", "2h", 0.5, 0.5, 0.2718]], "relaxed_in": "r²SCAN", "before_relaxation": {"source": "a calculated one, made by putting other elements into a structure from the Materials Project or the Crystallography Open Database and relaxing it with the learned potential PET-OMat", "space_group": "P4/mmm", "cell": {"a": 4.062, "c": 7.822}, "sites": [["Rb", "1a", 0, 0, 0], ["Ti", "2e", 0, 0.5, 0.5], ["O", "1b", 0, 0, 0.5], ["Se", "2h", 0.5, 0.5, 0.2739]]}}, "values": {"formation_energy_eV_per_atom": -1.949, "energy_above_hull_meV_per_atom": 0, "cohesive_energy_eV_per_atom": 4.95, "band_gap_eV": 0.0, "states_at_fermi_level_per_eV_per_atom": 0.22, "unenhanced_sommerfeld_coefficient_mJ_per_K2_per_mol_of_atoms": 0.51, "density_g_per_cm3": 4.6, "volume_Å3_per_atom": 21.35, "magnetic_order": "antiferromagnetic", "kind_of_order_is_decided_in_this_method": true, "net_moment_μB_per_formula_unit": 0.0, "dimensions_of_bonding": 3, "is_polar": false, "nearest_neighbours_Å": {"Ti–O": 2.04, "Ti–Se": 2.69, "Rb–Se": 3.56}, "neighbours": {"Rb": "8 Se at 3.56 Å [RbSe₈ cube]", "Ti": "2 O at 2.04 Å (180° apart), 4 Se at 2.69 Å and 4 Ti at 2.88 Å [TiO₂Se₄ octahedron, angles 82 to 98°]", "O": "4 Ti at 2.04 Å", "Se": "4 Ti at 2.69 Å and 4 Rb at 3.56 Å"}, "shortest_distances_of_other_pairs_Å": {"Rb–O": 3.85}, "lowest_mixture_of_other_formulas": [{"formula": "Rb5Ti2Se6", "space_group": "C2/c", "share_of_atoms": 0.382, "formation_energy_eV_per_atom": -1.477, "structure_is_from": "Alexandria"}, {"formula": "RbTi6Se8", "space_group": "P-3", "share_of_atoms": 0.294, "formation_energy_eV_per_atom": -1.404, "structure_is_from": "the Materials Project"}, {"formula": "TiO", "space_group": "P-62m", "share_of_atoms": 0.275, "formation_energy_eV_per_atom": -2.804, "structure_is_from": "the Materials Project"}, {"formula": "Ti2O3", "space_group": "R-3c", "share_of_atoms": 0.049, "formation_energy_eV_per_atom": -3.164, "structure_is_from": "the Materials Project"}], "energy_above_that_mixture_meV_per_atom": -46}, "notes_on_the_results": {"notes": ["Through its 2 O and 4 Se, Ti shares faces with 4 Ti, edges with 2 Ti, and corners with 2 Ti (Ti–O–Ti 180°). That count leaves out Rb.", "The formation energy is relative to bcc Rb, ω-Ti (lower in r²SCAN than its usual form), O₂ molecules and trigonal Se.", "It has no gap, as the valence and conduction bands overlap, by at least 0.29 eV."]}, "run_times": {"relaxation_and_ground_state": ["r²SCAN single point, 3 runs (spin-polarised): from 4 s (6 atoms, 64 k-points) to 64 s (12 atoms, 400 k-points) on 4 vCPUs (Intel Xeon), summing to 90 s.", "r²SCAN single point (12 atoms, 400 k-points, spin-polarised): 19 s on 16 vCPUs (AMD EPYC).", "r²SCAN relaxation (6 atoms, 294 k-points, spin-polarised, 6 steps): 37 s on 4 vCPUs (Intel Xeon Platinum 8488C).", "r²SCAN relaxation, 2 runs (12 atoms, spin-polarised, 5 steps): 13 s (150 k-points) and 17 s (147 k-points) on 16 vCPUs (AMD EPYC).", "r²SCAN single point, 8 runs (light settings): from 9 s (6 atoms, 384 k-points) to 42 s (12 atoms, 196 k-points, spin-polarised) on 4 vCPUs (Intel Xeon), summing to 4.1 min.", "r²SCAN single point, 7 runs (spin-polarised): from 12 s (24 atoms, 96 k-points, light settings) to 39 s (24 atoms, 200 k-points) on 16 vCPUs (Intel Xeon), summing to 2.1 min.", "r²SCAN relaxation (24 atoms, 5×5×5 k-mesh, spin-polarised, 5 steps): 24 s on 16 vCPUs (Intel Xeon).", "r²SCAN single point with band energies, 3 runs (24 atoms, 200 k-points, spin-polarised): from 49 s (bands at 14 k-points) to 65 s (bands at 54 k-points) on 16 vCPUs (Intel Xeon), summing to 3.0 min.", "Together these used 2.1 vCPU-hours."]}}